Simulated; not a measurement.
{"formula": "HfPd2Zn3", "space_group": "P4mm", "property": "Bader charges", "method": {"name": "r²SCAN, with Bader's analysis of the density", "program": "our DFT code", "known_error": "In our tests on over 100 crystals, our DFT code's and VASP's mean charges of an element differed by 0.01 e in the median, and by about 0.3 e at most, in perchlorates, where our DFT code's match a calculation with all the electrons."}, "notes": ["Sites are numbered by element in the order of the structure's list, and are given only where an element's atoms differ by 0.05 e or more.", "A Bader charge is not an oxidation state: in a salt it's usually smaller, and in an alloy it also counts how the atoms share the space.", "Our own script averages the atoms' charges, and gives any maximum of the density on a bond between two like atoms of a non-metal or metalloid to those atoms.", "Electrons between the atoms, as in an electride, count as an atom's unless the density has a maximum there.", "The values leave out spin–orbit coupling.", "The remaining notes are on the crystal's structure and ground state.", "r²SCAN can give a metal moments that are too large, or that the real one lacks, and can choose the wrong order."], "caution": "The crystal's structure or ground state is in some doubt; see the notes after the results.", "structure": {"cell": {"a": 3.201, "c": 8.98}, "sites": [["Hf", "1a", 0, 0, 0], ["Pd", "1a", 0, 0, 0.3489], ["Pd", "1b", 0.5, 0.5, 0.8131], ["Zn", "1a", 0, 0, 0.6566], ["Zn", "1b", 0.5, 0.5, 0.1967], ["Zn", "1b", 0.5, 0.5, 0.5002]], "relaxed_in": "r²SCAN", "starting_structure": "a calculated one from the Open Quantum Materials Database"}, "values": {"mean_charges_e": {"Hf": 1.41, "Pd": -0.85, "Zn": 0.09}, "charges_of_unlike_sites_e": {"Pd1": -0.62, "Pd2": -1.07, "Zn1": 0.25, "Zn2": -0.27, "Zn3": 0.31}, "mean_basin_volumes_Å3": {"Hf": 14.8, "Pd": 18.5, "Zn": 13.4}}, "ground_state": {"method": "r²SCAN", "program": "our DFT code", "energy_above_hull_meV_per_atom": 86, "magnetic_order": "ferromagnetic", "kind_of_order_is_decided_in_this_method": false}, "notes_on_the_results": {"notes": ["The remaining notes are on the crystal's structure and ground state.", "The magnetic order is undecided, since the lowest states are too close to rank with confidence."]}, "run_times": {"this_property": ["Our DFT code, r²SCAN single point with Bader charges, 2 runs (6 atoms, 968 k-points, spin-polarised): 59 to 69 s each on 4 vCPUs (AMD EPYC)."]}}